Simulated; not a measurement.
{"formula": "Ni2PdPt", "space_group": "P4/mmm", "property": "relaxed structure and formation energy", "method": {"name": "r²SCAN", "program": "dft", "known_error": "On magnetic metals in our tests, it missed measured formation enthalpies by 0.08 eV per atom and volumes by 2% on average. Its competing phases and elements may have used any of our builds. Put on one zero, their energies agreed within 0.13 meV per atom in nine of ten, but about one magnetic run in fifty ended in another state."}, "notes": ["A learned potential took the relaxation's first steps, and DFT finished it. No distortion of lower symmetry was looked for, except any that an order of spins or orbitals brings, so the crystal may be unstable against one.", "The values with spin–orbit coupling rest on a further run, with no atom moved and the spins started along c. All the others leave it out.", "The hull is built from a list of measured and predicted phases of these elements, in the same method. Most of those were relaxed by a learned potential and then loosely by DFT, which in a few left the potential's cell as it was.", "In our tests the cohesive energies of 22 transition metals missed by 0.4 eV per atom on average, and a compound carries its elements' errors in proportion.", "The states at the Fermi level are averaged over about 0.1 eV.", "The formation energy is relative to ferromagnetic fcc Ni, fcc Pd (ferromagnetic in r²SCAN, unlike the real metal; the moments lower that metal by about 10 meV per Pd atom) and fcc Pt.", "r²SCAN can give a metal moments that are too large, or that the real one lacks, and can choose the wrong order."], "values": {"formation_energy_eV_per_atom": -0.051, "energy_above_hull_meV_per_atom": 31, "cohesive_energy_eV_per_atom": 4.82, "band_gap_eV": 0.0, "states_at_fermi_level_per_eV_per_atom": 1.2, "unenhanced_sommerfeld_coefficient_mJ_per_K2_per_mol_of_atoms": 2.83, "density_g_per_cm3": 13.38, "volume_Å3_per_atom": 13.0, "magnetic_order": "ferromagnetic", "kind_of_order_is_decided_in_this_method": true, "net_moment_μB_per_formula_unit": 2.5, "formation_energy_with_spin_orbit_eV_per_atom": -0.046, "band_gap_with_spin_orbit_eV": 0.0, "states_at_fermi_level_with_spin_orbit_per_eV_per_atom": 1.22, "dimensions_of_bonding": 3, "is_polar": false, "nearest_neighbours_Å": {"Ni–Pd": 2.61, "Ni–Pt": 2.61}, "neighbours": {"Ni": "4 Pd at 2.61 Å, 4 Pt at 2.61 Å and 4 Ni at 2.71 Å [cuboctahedron]", "Pd": "8 Ni at 2.61 Å and 4 Pt at 2.71 Å [cuboctahedron]", "Pt": "8 Ni at 2.61 Å and 4 Pd at 2.71 Å [cuboctahedron]"}, "shortest_distances_of_other_pairs_Å": {"Pd–Pd": 3.55, "Pt–Pt": 3.55}, "lowest_mixture_of_other_formulas": [{"formula": "NiPd3", "space_group": "P4/mmm", "share_of_atoms": 0.333, "formation_energy_eV_per_atom": -0.023, "structure_is_by_analogy": true}, {"formula": "Ni3Pt", "space_group": "Pm-3m", "share_of_atoms": 0.333, "formation_energy_eV_per_atom": -0.09, "structure_is_from": "the Materials Project"}, {"formula": "NiPt", "space_group": "P4/mmm", "share_of_atoms": 0.333, "formation_energy_eV_per_atom": -0.132, "structure_is_from": "the Materials Project"}], "energy_above_that_mixture_meV_per_atom": 31}, "structure": {"cell": {"a": 3.826, "c": 3.553}, "sites": [["Ni", "2e", 0, 0.5, 0.5], ["Pd", "1a", 0, 0, 0], ["Pt", "1c", 0.5, 0.5, 0]], "relaxed_in": "r²SCAN", "before_relaxation": {"source": "a calculated one from the Alexandria database", "space_group": "P4/mmm", "cell": {"a": 3.845, "c": 3.622}, "sites": [["Ni", "2e", 0, 0.5, 0.5], ["Pd", "1a", 0, 0, 0], ["Pt", "1c", 0.5, 0.5, 0]]}}, "notes_on_the_results": {"notes": ["Another structure of this formula, one built by analogy with a form of Mn₂PdPt, in space group Fm-3m, lies 48 meV per atom above the crystal."]}, "run_times": {"relaxation_and_ground_state": ["The learned potential PET-OMat, first guess at the structure, which DFT may not use (4 atoms): 9 s on 4 vCPUs (Intel Xeon).", "r²SCAN single point, 15 runs: from 7 s (4 atoms, 180 k-points, spin-polarised) to 28 s (8 atoms, 432 k-points, spin-polarised, light settings) on 4 vCPUs (AMD EPYC), summing to 3.8 min.", "r²SCAN single point, 3 runs (8 atoms, spin-polarised): from 10 s (432 k-points, light settings) to 26 s (10×10×10 k-mesh) on 16 vCPUs (AMD EPYC), summing to 55 s.", "r²SCAN relaxation (4 atoms, 686 k-points, spin-polarised, 7 steps): 17 s on 4 vCPUs (AMD EPYC).", "r²SCAN relaxation, 4 runs (spin-polarised): from 13 s (8 atoms, 7×7×7 k-mesh, 5 steps) to 24 s (8 atoms, 10×10×10 k-mesh, 4 steps) on 16 vCPUs (AMD EPYC), summing to 66 s.", "r²SCAN single point with band energies (4 atoms, 4,056 k-points, bands at 356 k-points, spin-polarised): 13 s on 16 vCPUs (AMD EPYC).", "r²SCAN single point with density of states (4 atoms, 2,662 k-points, spin-polarised): 40 s on 4 vCPUs (Intel Xeon).", "r²SCAN+SOC single point with density of states (4 atoms, 2,662 k-points): 31 s on 16 vCPUs (AMD EPYC).", "Together these used 63 vCPU-minutes."]}}